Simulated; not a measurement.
{"formula": "Ca3GeN", "space_group": "Pm-3m", "property": "electric field gradients and quadrupole couplings", "method": {"name": "r²SCAN", "program": "dft", "known_error": "In our tests on 74 crystals, none a known magnet or with a U, 83 quadrupole couplings lay typically 10% from the measured ones, but small ones can be far off, and in four salts with nearly degenerate d orbitals Fe's Mössbauer splittings were mostly 1.6 to 3 times too large."}, "notes": ["The gradients are for atoms at rest. Vzz is the tensor's principal value of largest size. A coupling is the size of eQVzz/h, for the isotope's tabulated quadrupole moment Q (Stone, IAEA, INDC(NDS)-0833, 2021).", "The gradients are those of the magnetic state, whose order, uneven filling of the orbitals or slight distortion can give a site a gradient or an asymmetry that the structure's symmetry forbids. Where it makes a site's atoms differ, the largest is given. An NQR line leaves out the hyperfine field of that order, which would split it."], "caution": "The crystal's structure or ground state is in some doubt; see the notes after the results.", "values": {"sites": {"Ca": {"Vzz_1e21_V_per_m2": -9.25, "asymmetry": 0.0, "Vzz_axis": "along ⟨100⟩ (towards a neighbouring N)", "isotope": "43Ca", "quadrupole_coupling_size_MHz": 9.12, "highest_NQR_line_MHz": 1.95}, "Ge": {"Vzz_1e21_V_per_m2": 0.0}, "N": {"Vzz_1e21_V_per_m2": 0.0}}}, "structure": {"cell": {"a": 4.792}, "sites": [["Ca", "3c", 0, 0.5, 0.5], ["Ge", "1a", 0, 0, 0], ["N", "1b", 0.5, 0.5, 0.5]], "relaxed_in": "r²SCAN", "starting_structure": "a measured one from the Crystallography Open Database"}, "ground_state": {"method": "r²SCAN", "program": "dft", "energy_above_hull_meV_per_atom": 0, "magnetic_order": "ferromagnetic", "kind_of_order_is_decided_in_this_method": false}, "notes_on_the_results": {"notes": ["The remaining notes are on the crystal's structure and ground state.", "The magnetic order is undecided, since the lowest states are too close to rank with confidence. DFT often gives a metal weak moments that the real one lacks, so this one's may not be real."]}, "run_times": {"this_property": ["r²SCAN single point with electric field gradients, 2 runs (5 atoms, spin-polarised): 16 s (13×13×13 k-mesh) and 23 s (3,456 k-points) on 4 vCPUs (AMD EPYC)."]}}